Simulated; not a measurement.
{"formula": "SrIrSi", "space_group": "Cmce", "property": "plasma frequency and Fermi velocity", "method": {"name": "r²SCAN", "program": "The DFT code and BoltzTraP2 26.3.1", "known_error": "In our tests on 28 metals, its plasma frequencies missed the measured ones by 13% in the median and were mostly too high, most of all in the magnets Fe and FeSn, at 1.7 and 2.6 times the measured."}, "notes": ["BoltzTraP2 interpolated the bands from 4222 irreducible k-points. The sums over the Fermi surface are at 300 K, without spin–orbit coupling. The plasma frequency is Drude's, unscreened. All electrons are taken to have one mean free path λ, which isn't calculated. Correlations that make electrons heavier are left out."], "caution": "The crystal's structure or ground state is in some doubt; see the notes after the results.", "structure": {"cell": {"a": 9.616, "b": 7.778, "c": 7.775}, "sites": [["Sr", "8d", 0.1902, 0, 0], ["Ir", "8f", 0, 0.1287, 0.3709], ["Si", "8f", 0, 0.1668, 0.6663]], "relaxed_in": "r²SCAN", "starting_structure": "a calculated one from the Alexandria database"}, "values": {"plasma_frequency_eV": 3.13, "rms_fermi_velocity_1e5_m_per_s": 5.83, "resistivity_times_mean_free_path_1e-16_ohm_m2": 30.3, "lowest_plasma_frequency_eV": 0.85, "highest_plasma_frequency_eV": 3.96, "resistivity_times_mean_free_path_along_best_axis_1e-16_ohm_m2": 19.3, "resistivity_times_mean_free_path_along_worst_axis_1e-16_ohm_m2": 292}, "ground_state": {"method": "r²SCAN", "program": "dft", "energy_above_hull_meV_per_atom": 0, "magnetic_order": "none"}, "notes_on_the_results": {"notes": ["The plasma frequency is 3.96 eV along c, 3.60 along b and 0.85 along a, with a root mean square of 3.13. On their own k-mesh, these sums have 0.27 states per eV and atom at the Fermi level.", "The resistivity times λ is 19.3 × 10⁻¹⁶ Ω m² along c, 22.9 along b and 292 along a, with a harmonic mean of 30.3.", "The remaining notes are on the crystal's structure and ground state.", "The crystal's relaxation moved far from the starting structure.", "The crystal's relaxation began in space group P2_1/c with 12 atoms in the primitive cell, and ended within 0.03 Å of the higher symmetry of space group Cmce."]}, "run_times": {"this_property": ["r²SCAN single point with band energies, 12 runs (12 atoms, 150 k-points): from 13 s (bands at 235 k-points) to 65 s (bands at 1,407 k-points) on 16 vCPUs, summing to 5.9 min.", "BoltzTraP2, band interpolation and Boltzmann transport, 4 runs (12 atoms, 4 bands): from 8 s (84 irreducible k-points) to 27 s (1,554 irreducible k-points) on 4 vCPUs (AMD EPYC), summing to 54 s.", "BoltzTraP2, band interpolation and Boltzmann transport (12 atoms, 4 bands, 4,222 irreducible k-points): 53 s on 32 vCPUs (AMD EPYC).", "Together these used 2.1 vCPU-hours."]}}